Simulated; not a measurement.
{"formula": "Mg4InGa", "space_group": "C2/m", "property": "electric field gradients and quadrupole couplings", "method": {"name": "r²SCAN", "program": "dft", "known_error": "In our tests on 74 crystals, 83 quadrupole couplings of various elements lay typically 10% from the measured ones, and within 25% four times in five, though small ones can be far off."}, "notes": ["The gradients are for atoms at rest. Vzz is the tensor's principal value of largest size. A coupling is the size of eQVzz/h, for the isotope's tabulated quadrupole moment Q (Stone, IAEA, INDC(NDS)-0833, 2021). A site's number counts its element's sites in the structure's order.", "Spin–orbit coupling is left out, which can move the gradients at and beside In. In our tests it moved some heavy elements' by next to nothing, and Bi's in Bi₂Se₃ by over half."], "caution": "Some of these results are doubtful; see the notes after them.", "structure": {"cell": {"a": 10.219, "b": 3.192, "c": 8.613, "beta": 115.22}, "sites": [["Mg", "4i", 0.3337, 0, 0.1805], ["Mg", "4i", 0.3429, 0, 0.6584], ["In", "2a", 0, 0, 0], ["Ga", "2c", 0, 0, 0.5]], "relaxed_in": "r²SCAN", "starting_structure": "a calculated one from the Alexandria database"}, "values": {"sites": {"Mg1": {"Vzz_1e21_V_per_m2": -0.25, "asymmetry": 0.21, "isotope": "25Mg", "quadrupole_coupling_size_MHz": 1.2, "highest_NQR_line_MHz": 0.357}, "Mg2": {"Vzz_1e21_V_per_m2": -0.06, "asymmetry": 0.93, "isotope": "25Mg", "quadrupole_coupling_size_MHz": 0.269, "highest_NQR_line_MHz": 0.072}, "In": {"Vzz_1e21_V_per_m2": 6.89, "asymmetry": 0.25, "isotope": "115In", "quadrupole_coupling_size_MHz": 129, "highest_NQR_line_MHz": 21.3}, "Ga": {"Vzz_1e21_V_per_m2": 3.67, "asymmetry": 0.97, "Vzz_axis": "along b (towards a neighbouring Ga)", "isotope": "69Ga", "quadrupole_coupling_size_MHz": 15.2, "highest_NQR_line_MHz": 8.68}}}, "ground_state": {"method": "r²SCAN", "program": "dft", "energy_above_hull_meV_per_atom": 58, "magnetic_order": "none"}, "notes_on_the_results": {"notes": ["By Löwdin's projections, Ga's p orbital along the axis of Vzz holds 0.86 electrons, and the two across it 1.20 each on average. These counts move charge from anions to cations, so they compare only between sites with like neighbours, and to about 0.03 electron. In our tests such counts followed large changes of a gradient, but not always those of about 10%.", "At Mg1, Mg2 and In, a coarser mesh of k-points may change the gradient by up to a quarter, or by 0.04 × 10²¹ V/m² where it is small.", "Where the asymmetry is near 1, Vzz's sign and axis say little."]}, "run_times": {"this_property": ["r²SCAN single point with electric field gradients, 2 runs (6 atoms): 11 s (1,470 k-points) and 23 s (3,159 k-points) on 16 vCPUs (Intel Xeon).", "r²SCAN single point (6 atoms, 735 k-points): 53 s on 4 vCPUs (Intel Xeon).", "Together these used 13 vCPU-minutes."]}}